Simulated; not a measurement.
{"formula": "AlMo4S8", "space_group": "F-43m", "property": "dielectric response", "method": {"name": "r²SCAN finite displacements for the vibrations and the Born charges, by forces and Berry phases, and HSE06 perturbation theory for the electronic permittivity, at 0 K, in its magnetic order and averaged over that order's domains", "program": "dft", "known_error": "In our tests of this method on magnetic insulators in which HSE06 gave a value, most of them with a U, the electronic permittivity was typically 5% from the measured one (12 crystals, whose mean errors reached 10%), and the static one typically 7% (15, many measured at room temperature, whose mean errors reached 21%), but no tested crystal had a moment on a 4d or 5d metal."}, "notes": ["Perturbation theory here doesn't take r²SCAN with spin, so the electronic permittivity is HSE06's, on the same structure.", "The indices and the reflectance, at normal incidence, hold well below the gap and above the vibrations, and the polarisability is by Clausius and Mossotti's relation.", "Tensors have x along a and y in the plane of a and b, and a Born tensor is that of the atom at its site's listed position, with a row for each direction of the field. An element's sites are numbered in the structure's order.", "The listed frequencies are harmonic, at Γ and transverse, with each degenerate set given once. Stability away from Γ wasn't calculated.", "The static permittivity is for a cell that keeps its shape, so it leaves out any part from a piezoelectric strain.", "The remaining notes are on the crystal's structure and ground state.", "r²SCAN can choose the wrong magnetic order, or give one to a crystal that really has none."], "caution": "Some of these results are doubtful; see the notes after them.", "values": {"static_permittivity": 9.98, "electronic_permittivity": 9.16, "ionic_permittivity": 0.81, "refractive_index": 3.03, "principal_refractive_indices": [3.027, 3.027, 3.027], "birefringence": 0.0, "reflectance_below_the_gap": 0.253, "electronic_polarisability_Å3_per_formula_unit": 40.9, "static_permittivity_tensor": [[9.98, 0, 0], [0, 9.98, 0], [0, 0, 9.98]], "electronic_permittivity_tensor": [[9.16, 0, 0], [0, 9.16, 0], [0, 0, 9.16]], "born_charges_e": [{"site": "Al", "mean": 2.55}, {"site": "Mo", "mean": 0.7, "tensor": [[0.7, 0.44, 0.44], [0.44, 0.7, 0.44], [0.44, 0.44, 0.7]]}, {"site": "S1", "mean": -1.4, "tensor": [[-1.4, -0.07, -0.07], [-0.07, -1.4, -0.07], [-0.07, -0.07, -1.4]]}, {"site": "S2", "mean": 0.06, "tensor": [[0.06, -0.01, -0.01], [-0.01, 0.06, -0.01], [-0.01, -0.01, 0.06]]}], "infrared_active_frequencies_cm-1": [188, 220, 299, 336, 437, 469], "permittivity_that_each_adds": [0.0, 0.02, 0.4, 0.02, 0.37, 0.0], "other_optical_frequencies_cm-1": [123, 170, 240, 267, 293, 352, 354, 392, 454], "highest_polar_longitudinal_frequency_cm-1": 469}, "structure": {"cell": {"a": 9.786}, "sites": [["Al", "4a", 0, 0, 0], ["Mo", "16e", 0.3984, 0.3984, 0.3984], ["S", "16e", 0.134, 0.134, 0.134], ["S", "16e", 0.6332, 0.6332, 0.6332]], "relaxed_in": "r²SCAN", "starting_structure": "a measured one from the Crystallography Open Database"}, "ground_state": {"method": "r²SCAN", "program": "dft", "energy_above_hull_meV_per_atom": 0, "magnetic_order": "ferromagnetic", "kind_of_order_is_decided_in_this_method": false}, "notes_on_the_results": {"notes": ["Of the 0.81 that the ions add to the mean permittivity, 0.40 comes from the vibration at 299 cm⁻¹ (kinetic energy 72% S and 25% Mo) and 0.37 from that at 437 cm⁻¹ (55% Al and 45% S). The polar vibrations' mean frequency, weighted by what each adds and taken over inverse squares, is 346 cm⁻¹. That leaves out those under 299 cm⁻¹, which together add only 0.03.", "The lowest optical vibration's kinetic energy is 59% Mo and 41% S, and the highest one's 76% S and 24% Mo.", "Where the gap without exact exchange is narrow or closed, as it is here, HSE06's electronic permittivity can be far off.", "For comparison, the crystal was relaxed again and calculated wholly in PBEsol, with a U of 4.38 eV on Mo. Its volume there is 5.4% larger, and its space group is Cm. Its largest moment is 1.9 μB, against 0.2. That gives a mean electronic permittivity of 9.70 and a static one of 11.3, with the lowest vibration at 74 cm⁻¹. That relaxation, and any run in PBEsol with phonons or Berry phases, count in this record's times, but not in its values.", "The remaining notes are on the crystal's structure and ground state.", "The magnetic order is undecided, since the lowest states are too close to rank with confidence.", "A distortion to a lower symmetry strains the crystal by up to 1.2% and shifts atoms by up to 0.05 Å, which is averaged out in the structure that is given.", "In r²SCAN, a gap as narrow as this crystal's is often half the real one, or less."]}, "run_times": {"this_property": ["r²SCAN finite-difference Γ-point phonons with their ground state (13 atoms, 243 k-points, spin-polarised): 7.5 min on 16 vCPUs (AMD EPYC).", "r²SCAN single point with Berry-phase polarisation (13 atoms, 6×6×6 k-mesh, spin-polarised): 1.9 min on 4 vCPUs (AMD EPYC).", "r²SCAN single point with Berry-phase polarisation, 20 runs (13 atoms, 6×6×6 k-mesh, spin-polarised): 39 s to 1.7 min each on 16 vCPUs, summing to 21 min.", "HSE06 single point (13 atoms, 50 k-points, spin-polarised): 93 s on 16 vCPUs (AMD EPYC).", "HSE06 DFPT permittivity and Born charges with their ground state (13 atoms, 50 k-points, 144-point k-mesh for the field's response in a reduced basis, 2×2×2 k-mesh for the exact exchange in that response, spin-polarised): 77 min on 32 vCPUs (Intel Xeon).", "PBEsol+U single point, 15 runs (13 atoms, spin-polarised): from 7 s (24 k-points, light settings) to 50 s (50 k-points) on 4 vCPUs (AMD EPYC), summing to 5.5 min.", "PBEsol+U single point, 3 runs (13 atoms, spin-polarised): from 17 s (50 k-points) to 19 s (162 k-points) on 16 vCPUs (AMD EPYC), summing to 54 s.", "PBEsol+U search for the lowest filling of the orbitals, 3 runs (13 atoms, spin-polarised, light settings): from 6 s (12 k-points) to 97 s (16 k-points) on 4 vCPUs (AMD EPYC), summing to 2.7 min.", "PBEsol+U relaxation, 4 runs (13 atoms, spin-polarised): from 53 s (50 k-points, 7 steps) to 91 s (4×4×4 k-mesh, 11 steps) on 16 vCPUs (AMD EPYC), summing to 5.1 min.", "PBEsol+U single point with band energies, 3 runs (13 atoms, 162 k-points, spin-polarised): from 23 s (bands at 11 k-points) to 52 s (bands at 151 k-points) on 16 vCPUs (AMD EPYC), summing to 99 s.", "PBEsol+U DFPT Γ-point phonons, permittivity and Born charges with their ground state (13 atoms, 105 k-points, 192-point k-mesh for the field's response in a reduced basis, spin-polarised): 15 min on 16 vCPUs (AMD EPYC).", "Together these used 56 vCPU-hours."]}}